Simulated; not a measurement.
{"series": "cyclo[CCHCH2CH2CHCHCHCH]* → cyclo[CCHCH2CHCHCHCHCH]* + H*, on the clean faces of conductors", "what_changes": "the face", "about": "These values are gathered from the members' own records, and the series may have further members that aren't given here. A pair of members is compared in the methods that have both. The methods disagree on it if two put it in opposite orders, each by more than any stated margin, and it's otherwise too close to tell if one is within that margin. Signs are counted likewise. A percentage is null where the mean size is within the margin. Agreement between methods doesn't show that they're right.", "quantities": [{"quantity": "the reaction's energy, in eV", "methods_and_checks": ["Plane-wave PAW DFT. rev-vdW-DF2 made the structures and vibrations, from starts that learned potentials proposed, and r²SCAN+rVV10, optB88-vdW and RPBE are single points on those structures. optB88-vdW is close kin to rev-vdW-DF2, so their agreement shows little, and RPBE has no dispersion, so it binds large fragments too weakly. A star marks what is adsorbed. Each fragment is alone in its cell on a clean face, where a film that grows is crowded and rough. Energies are electronic, with no zero-point energy unless they say so. Against 9 binding energies of H, O and small molecules on Ru, Rh and Ir, derived from measurements, the mean absolute error was 0.33 eV (29% of the mean size) in rev-vdW-DF2, 0.49 (43%) in r²SCAN+rVV10, 0.33 (29%) in optB88-vdW and 0.29 (25%) in RPBE. In rev-vdW-DF2, all of them were too strong. RPBE's error is mostly that of NH₃ and two alkanes, which it binds too weakly or not at all. In rev-vdW-DF2, 7 differences between them of over 0.2 eV (0.61 on average) were 25% off, and 100% had the right sign. So rev-vdW-DF2 missed our pass mark (0.2 eV and 25%, with differences under 50% off and 85% right in sign). Trends between faces are barely tested. No measured case had a halogen, a precursor or a large ligand, or was on Mo or a compound."], "members": [{"member": "IrSi(011)", "rev-vdW-DF2": 0.12, "r²SCAN+rVV10": -0.13, "optB88-vdW": 0.26, "RPBE": 0.32}, {"member": "θ-CuAl₂(101)", "rev-vdW-DF2": 0.22, "r²SCAN+rVV10": 0.06, "optB88-vdW": 0.24, "RPBE": 0.27}], "agreement": {"margin": 0.05, "all methods but RPBE": {"on_each_member's_sign": {"agree": 1, "disagree": 1}, "on_each_pair's_order": {"agree": 0, "disagree": 0, "too_close_to_tell": 1}}, "all methods": {"on_each_member's_sign": {"agree": 1, "disagree": 1}, "on_each_pair's_order": {"agree": 0, "disagree": 0, "too_close_to_tell": 1}}, "r²SCAN+rVV10 against rev-vdW-DF2": {"on_each_member's_sign": {"agree": 1, "disagree": 1}, "on_each_pair's_order": {"agree": 1, "disagree": 0}, "mean_difference": -0.205, "mean_absolute_difference_as_percent_of_the_mean_size": 120.6, "mean_absolute_difference_in_changes_between_members_as_percent_of_their_mean_size": 90.0}, "optB88-vdW against rev-vdW-DF2": {"on_each_member's_sign": {"agree": 2, "disagree": 0}, "on_each_pair's_order": {"agree": 0, "disagree": 0, "too_close_to_tell": 1}, "mean_difference": 0.08, "mean_absolute_difference_as_percent_of_the_mean_size": 47.1, "mean_absolute_difference_in_changes_between_members_as_percent_of_their_mean_size": 120.0}, "RPBE against rev-vdW-DF2": {"on_each_member's_sign": {"agree": 2, "disagree": 0}, "on_each_pair's_order": {"agree": 0, "disagree": 0, "too_close_to_tell": 1}, "mean_difference": 0.125, "mean_absolute_difference_as_percent_of_the_mean_size": 73.5, "mean_absolute_difference_in_changes_between_members_as_percent_of_their_mean_size": 150.0}}}, {"quantity": "the barrier, as the rise from the reactants to the highest of them, the top and the products, in eV", "methods_and_checks": ["Plane-wave PAW DFT. rev-vdW-DF2 made the structures and vibrations, from starts that learned potentials proposed, and r²SCAN+rVV10, optB88-vdW and RPBE are single points on those structures. optB88-vdW is close kin to rev-vdW-DF2, so their agreement shows little, and RPBE has no dispersion, so it binds large fragments too weakly. A star marks what is adsorbed. Each fragment is alone in its cell on a clean face, where a film that grows is crowded and rough. Energies are electronic, with no zero-point energy unless they say so. Against 15 barriers of small molecules on Ru, Rh, Ir and NiAl, derived from measurements (three are those of functionals that match molecular beams, one of them RPBE), the mean absolute error was 0.41 eV (46% of the mean size) in rev-vdW-DF2, 0.50 (55%) in r²SCAN+rVV10, 0.35 (39%) in optB88-vdW and 0.16 (18%) in RPBE. On average rev-vdW-DF2 put the 7 from the gas 0.56 eV (77%) too low, the 5 splittings on the surface 0.29 eV (31%) too low and the 3 recombinations 0.28 eV (22%) too high. In rev-vdW-DF2, 29 differences between them of over 0.2 eV (0.87 on average) were 58% off, and 86% had the right sign. So rev-vdW-DF2 missed our pass mark (0.2 eV and 25%, with differences under 50% off and 85% right in sign). RPBE met it. Trends between faces are barely tested. No measured case had a halogen, a precursor or a large ligand, or was on Mo or a silicide."], "members": [{"member": "IrSi(011)", "rev-vdW-DF2": 1.15, "r²SCAN+rVV10": 1.18, "optB88-vdW": 1.12, "RPBE": 1.08}, {"member": "θ-CuAl₂(101)", "rev-vdW-DF2": 1.31, "r²SCAN+rVV10": 1.33, "optB88-vdW": 1.4, "RPBE": 1.42}], "agreement": {"margin": 0.05, "all methods but RPBE": {"on_each_member's_sign": {"agree": 2, "disagree": 0}, "on_each_pair's_order": {"agree": 1, "disagree": 0}}, "all methods": {"on_each_member's_sign": {"agree": 2, "disagree": 0}, "on_each_pair's_order": {"agree": 1, "disagree": 0}}, "r²SCAN+rVV10 against rev-vdW-DF2": {"on_each_member's_sign": {"agree": 2, "disagree": 0}, "on_each_pair's_order": {"agree": 1, "disagree": 0}, "mean_difference": 0.025, "mean_absolute_difference_as_percent_of_the_mean_size": 2.0, "mean_absolute_difference_in_changes_between_members_as_percent_of_their_mean_size": 6.2}, "optB88-vdW against rev-vdW-DF2": {"on_each_member's_sign": {"agree": 2, "disagree": 0}, "on_each_pair's_order": {"agree": 1, "disagree": 0}, "mean_difference": 0.03, "mean_absolute_difference_as_percent_of_the_mean_size": 4.9, "mean_absolute_difference_in_changes_between_members_as_percent_of_their_mean_size": 75.0}, "RPBE against rev-vdW-DF2": {"on_each_member's_sign": {"agree": 2, "disagree": 0}, "on_each_pair's_order": {"agree": 1, "disagree": 0}, "mean_difference": 0.02, "mean_absolute_difference_as_percent_of_the_mean_size": 7.3, "mean_absolute_difference_in_changes_between_members_as_percent_of_their_mean_size": 112.5}}}]}